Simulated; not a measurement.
{"formula": "La2NiTiO6", "space_group": "P2_1/c", "property": "phonon spectrum", "method": {"name": "harmonic phonons by finite displacements in r²SCAN+U", "program": "The DFT code for the forces and phonopy 4.13 for the interpolation, with our own scripts for the force constants and sums", "known_error": "In our tests of r²SCAN on magnetic insulators, mostly with a U, the highest optical frequency at Γ, without any longitudinal shift, was typically 1% from the measured one and at worst 35% (17 crystals), and the entropy, which lacks the spins' part, up to 22% too low (4)."}, "notes": ["The force constants are from frozen waves at 8 distinct wavevectors, on a superlattice that is at least 11 Å across.", "The LO–TO splitting is from Born charges and ε∞ found by perturbation theory with PBEsol+U, on the crystal as relaxed in PBEsol+U, with a U of 6.2 eV on Ni, so the longitudinal modes and the highest frequency are less sure than the rest.", "The sums over the modes are given whether or not the crystal survives to each temperature, and leave out anharmonicity, thermal expansion and the spins' part.", "An instability between the calculated wavevectors could be missed, as could a weak one to a uniform strain.", "The Debye temperature is that of a Debye spectrum with the same mean frequency, and can lie far from the usual one, which rests on the sound waves.", "The dispersion's lines are in the reciprocal axes of the conventional cell, and run from Γ up to the wave that doubles the primitive cell. A point with * is interpolated, which is least sure for the lowest branches, and can make a real mode imaginary. At ζ = 0 the longitudinal modes have their shift for that direction.", "Wavevectors q are in the reciprocal axes of the conventional cell.", "The remaining notes are on the crystal's structure and ground state.", "In our tests on oxides of divalent Mn or Ni, the gap in r²SCAN with a U was mostly too narrow, by up to 1.8 eV.", "r²SCAN+U can choose the wrong magnetic order, or give one to a crystal that really has none."], "values": {"has_imaginary_modes": false, "highest_frequency_cm-1": 710, "optical_frequencies_at_gamma_cm-1": [84, 88, 103, 103, 106, 127, 136, 141, 148, 156, 156, 162, 169, 171, 171, 179, 185, 204, 237, 240, 250, 254, 260, 264, 269, 290, 295, 300, 305, 309, 319, 335, 343, 351, 365, 366, 368, 372, 418, 419, 427, 433, 441, 478, 482, 484, 493, 499, 502, 510, 519, 523, 539, 550, 627, 691, 710], "frequencies_at_zone_boundary_cm-1": {"q = (0, 0, 1/2)": [66, 66, 69, 69, 109, 109, 113, 113, 124, 124, 127, 127, 155, 155, 166, 166, 180, 180, 204, 204, 212, 212, 247, 247, 259, 259, 269, 269, 289, 289, 303, 303, 314, 314, 335, 335, 362, 362, 370, 370, 421, 421, 426, 426, 471, 471, 477, 477, 487, 487, 505, 505, 514, 514, 533, 533, 652, 652, 703, 703], "q = (1/2, 1/2, 1/2)": [68, 68, 80, 80, 99, 99, 100, 100, 104, 104, 140, 140, 167, 167, 174, 174, 205, 205, 206, 206, 236, 236, 249, 249, 251, 251, 268, 268, 300, 300, 302, 302, 311, 311, 343, 343, 350, 350, 380, 380, 409, 409, 415, 415, 478, 478, 484, 484, 502, 502, 514, 514, 517, 517, 552, 552, 627, 627, 691, 691], "q = (1/2, 1/2, 0)": [76, 76, 82, 82, 95, 95, 97, 97, 111, 111, 131, 131, 186, 186, 188, 188, 208, 208, 212, 212, 220, 220, 230, 230, 261, 261, 262, 262, 287, 287, 306, 306, 324, 324, 333, 333, 357, 357, 390, 390, 401, 401, 410, 410, 476, 476, 480, 480, 504, 504, 514, 514, 526, 526, 537, 537, 644, 644, 691, 691], "q = (1/2, 0, 0)": [76, 83, 85, 93, 94, 99, 104, 105, 105, 116, 118, 130, 168, 173, 182, 187, 195, 207, 209, 210, 220, 226, 229, 233, 234, 234, 263, 270, 274, 277, 300, 304, 304, 316, 327, 333, 368, 373, 378, 384, 397, 398, 406, 414, 462, 469, 478, 479, 503, 503, 514, 518, 518, 521, 525, 534, 670, 678, 700, 701], "q = (0, 1/2, 1/2)": [77, 77, 88, 88, 89, 89, 105, 105, 107, 107, 134, 134, 184, 184, 188, 188, 199, 199, 201, 201, 229, 229, 247, 247, 250, 250, 265, 265, 293, 293, 305, 305, 307, 307, 338, 338, 378, 378, 387, 387, 396, 396, 410, 410, 466, 466, 480, 480, 488, 488, 500, 500, 521, 521, 529, 529, 674, 674, 697, 697], "q = (1/2, 0, 1/2)": [77, 77, 84, 84, 93, 93, 107, 107, 118, 118, 132, 132, 171, 171, 176, 176, 197, 197, 209, 209, 216, 216, 221, 221, 257, 257, 266, 266, 281, 281, 296, 296, 309, 309, 335, 335, 370, 370, 387, 387, 396, 396, 411, 411, 466, 466, 486, 486, 501, 501, 513, 513, 527, 527, 530, 530, 662, 662, 700, 700], "q = (0, 1/2, 0)": [79, 79, 82, 82, 96, 96, 107, 107, 118, 118, 130, 130, 170, 170, 192, 192, 200, 200, 208, 208, 212, 212, 246, 246, 256, 256, 272, 272, 293, 293, 301, 301, 316, 316, 341, 341, 371, 371, 379, 379, 407, 407, 410, 410, 467, 467, 479, 479, 491, 491, 512, 512, 521, 521, 530, 530, 660, 660, 696, 696]}, "dispersion_cm-1": {"(ζ, 0, 0)": {"ζ = 0": [0, 0, 0, 84, 88, 103, 103, 106, 127, 136, 141, 148, 156, 158, 169, 171, 171, 179, 185, 191, 204, 237, 240, 250, 254, 264, 268, 290, 291, 295, 300, 309, 310, 324, 335, 343, 353, 366, 368, 372, 418, 419, 427, 433, 441, 478, 482, 484, 488, 493, 499, 502, 510, 519, 528, 550, 627, 658, 691, 710], "ζ = 1/4*": [60, 65, 81, 86, 95, 104, 105, 116, 117, 127, 129, 138, 164, 166, 168, 176, 179, 188, 189, 200, 216, 225, 225, 241, 252, 262, 266, 277, 285, 295, 301, 302, 308, 311, 335, 340, 362, 368, 374, 376, 405, 413, 415, 422, 464, 472, 478, 481, 492, 504, 505, 510, 518, 521, 525, 536, 651, 667, 695, 708], "ζ = 1/2": [76, 83, 85, 93, 94, 99, 104, 105, 105, 116, 118, 130, 168, 173, 182, 187, 195, 207, 209, 210, 220, 226, 229, 233, 234, 234, 263, 270, 274, 277, 300, 304, 304, 316, 327, 333, 368, 373, 378, 384, 397, 398, 406, 414, 462, 469, 478, 479, 503, 503, 514, 518, 518, 521, 525, 534, 670, 678, 700, 701]}, "(0, ζ, 0)": {"ζ = 0": [0, 0, 0, 84, 88, 103, 103, 106, 127, 136, 141, 148, 155, 162, 168, 171, 171, 179, 185, 189, 204, 239, 240, 254, 254, 260, 269, 289, 295, 300, 305, 309, 314, 319, 338, 343, 351, 365, 368, 372, 409, 419, 427, 433, 441, 459, 482, 483, 484, 493, 499, 502, 519, 523, 539, 550, 627, 649, 691, 710], "ζ = 1/4*": [50, 52, 64, 87, 97, 98, 107, 109, 125, 125, 130, 138, 161, 175, 175, 179, 184, 188, 194, 198, 207, 230, 240, 251, 256, 264, 270, 281, 292, 303, 303, 307, 308, 323, 332, 339, 358, 363, 372, 391, 401, 416, 421, 427, 446, 464, 477, 483, 489, 493, 496, 513, 522, 522, 535, 540, 642, 654, 691, 708], "ζ = 1/2": [79, 79, 82, 82, 96, 96, 107, 107, 118, 118, 130, 130, 170, 170, 192, 192, 200, 200, 208, 208, 212, 212, 246, 246, 256, 256, 272, 272, 293, 293, 301, 301, 316, 316, 341, 341, 371, 371, 379, 379, 407, 407, 410, 410, 467, 467, 479, 479, 491, 491, 512, 512, 521, 521, 530, 530, 660, 660, 696, 696]}, "(0, 0, ζ)": {"ζ = 0": [0, 0, 0, 84, 88, 103, 104, 106, 127, 136, 141, 148, 156, 161, 169, 171, 171, 179, 185, 191, 204, 237, 242, 250, 254, 262, 264, 288, 290, 295, 300, 309, 319, 325, 335, 343, 353, 366, 367, 372, 418, 419, 427, 433, 440, 469, 478, 482, 484, 493, 499, 502, 510, 519, 538, 550, 627, 653, 691, 710], "ζ = 1/4*": [38, 38, 67, 82, 87, 98, 109, 110, 122, 131, 136, 144, 157, 162, 166, 166, 175, 184, 184, 198, 213, 229, 237, 254, 254, 261, 265, 280, 286, 298, 299, 311, 311, 320, 333, 343, 355, 365, 366, 373, 418, 421, 425, 431, 452, 471, 477, 484, 485, 496, 498, 501, 509, 520, 536, 541, 638, 655, 695, 709], "ζ = 1/2": [66, 66, 69, 69, 109, 109, 113, 113, 124, 124, 127, 127, 155, 155, 166, 166, 180, 180, 204, 204, 212, 212, 247, 247, 259, 259, 269, 269, 289, 289, 303, 303, 314, 314, 335, 335, 362, 362, 370, 370, 421, 421, 426, 426, 471, 471, 477, 477, 487, 487, 505, 505, 514, 514, 533, 533, 652, 652, 703, 703]}}, "density_of_states": {"bin_width_cm-1": 40, "percent_of_modes": [0, 4, 12, 5, 10, 8, 8, 9, 5, 6, 6, 4, 11, 5, 0, 0, 3, 3]}, "mean_frequency_cm-1": 317, "mean_frequency_by_element_cm-1": {"La": 127, "Ni": 228, "Ti": 323, "O": 394}, "debye_temperature_of_the_mean_frequency_K": 608, "widest_gap_cm-1": 75, "branch_groups": [{"branches": 44, "range_cm-1": [0, 433], "kinetic_energy_percent": {"O": 48, "La": 27, "Ni": 13, "Ti": 12}}, {"branches": 12, "range_cm-1": [439, 552], "kinetic_energy_percent": {"O": 94}}, {"branches": 2, "range_cm-1": [627, 678], "kinetic_energy_percent": {"O": 86, "Ti": 11}}, {"branches": 2, "range_cm-1": [690, 710], "kinetic_energy_percent": {"O": 99}}], "zero_point_energy_meV_per_atom": 58.9, "vibrational_free_energy_meV_per_atom": {"50 K": 59, "100 K": 57, "200 K": 47, "298 K": 29, "600 K": -65, "1000 K": -245}, "vibrational_entropy_J_per_K_mol_atoms": {"50 K": 1.5, "100 K": 5.4, "200 K": 14.1, "298 K": 21.4, "600 K": 36.9, "1000 K": 49.2}, "isochoric_heat_capacity_J_per_K_mol_atoms": {"50 K": 3.3, "100 K": 8.7, "200 K": 16.4, "298 K": 20.1, "600 K": 23.5, "1000 K": 24.4}, "isochoric_specific_heat_at_298_K_J_per_g_K": 0.418, "mean_on_site_force_constant_N_per_m": {"La": 178, "Ni": 198, "Ti": 343, "O": 168}, "rms_displacement_along_one_axis_at_298_K_Å": {"La": 0.074, "Ni": 0.063, "Ti": 0.062, "O": 0.083}, "rms_displacement_along_one_axis_at_0_K_Å": {"La": 0.034, "Ni": 0.038, "Ti": 0.037, "O": 0.057}, "rms_displacement_by_axis_at_298_K_Å": {"La": {"a": 0.073, "b": 0.077, "c": 0.072}, "Ni": {"a": 0.062, "b": 0.063, "c": 0.062}, "Ti": {"a": 0.062, "b": 0.063, "c": 0.062}, "O": {"a": 0.08, "b": 0.085, "c": 0.082}}}, "structure": {"cell": {"a": 5.552, "b": 5.588, "c": 9.622, "beta": 125.27}, "sites": [["La", "4e", 0.2422, 0.0353, 0.7492], ["Ni", "2a", 0, 0, 0], ["Ti", "2d", 0.5, 0, 0.5], ["O", "4e", 0.1808, 0.2066, 0.4596], ["O", "4e", 0.2521, 0.72, 0.4578], ["O", "4e", 0.3348, 0.0176, 0.2571]], "relaxed_in": "r²SCAN+U (U = 2.4 eV on Ni and 1.4 eV on Ti)", "starting_structure": "a calculated one from the Open Quantum Materials Database"}, "ground_state": {"method": "r²SCAN+U", "program": "dft", "energy_above_hull_meV_per_atom": 0, "magnetic_order": "antiferromagnetic"}, "notes_on_the_results": {"notes": ["The optical frequencies at Γ are without the shift of the longitudinal modes, which takes none above the highest.", "The zone's boundary is listed only where a wave doubles the cell. The softest mode there has 77% of its kinetic energy on La and 12% on O, and moves the atoms mostly along b. La moves furthest.", "The forces are those of its calculated antiferromagnetic order at 0 K."]}, "run_times": {"this_property": ["r²SCAN+U single point, 145 runs (spin-polarised): from 27 s (40 atoms, 16 k-points) to 2.4 min (80 atoms, 2×2×2 k-mesh) on 16 vCPUs, summing to 2.6 h.", "PBEsol+U single point (40 atoms, 16 k-points, spin-polarised): 49 s on 4 vCPUs (Intel Xeon 6975P-C).", "PBEsol+U single point (40 atoms, 80 k-points, spin-polarised): 26 s on 16 vCPUs (AMD EPYC).", "PBEsol+U relaxation (40 atoms, 16 k-points, spin-polarised, 5 steps): 20 s on 16 vCPUs (AMD EPYC).", "PBEsol+U single point with band energies, 2 runs (40 atoms, 80 k-points, spin-polarised): 38 s (bands at 13 k-points) and 78 s (bands at 61 k-points) on 16 vCPUs (AMD EPYC).", "PBEsol+U DFPT permittivity and Born charges with their ground state (40 atoms, 16 k-points, 96-point k-mesh for the field's response in a reduced basis, spin-polarised): 9.6 min on 32 vCPUs (AMD EPYC).", "phonopy, phonon spectrum and thermal properties from given force constants (20 atoms): 17 s on 4 vCPUs (Intel Xeon).", "phonopy, phonon density of states from given force constants (20 atoms): 5 s on 4 vCPUs (Intel Xeon).", "phonopy, phonon dispersion from given force constants (20 atoms): 2 s on 4 vCPUs (Intel Xeon).", "Together these used 47 vCPU-hours."]}}